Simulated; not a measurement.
{"formula": "CaLa2Cu4Si4", "space_group": "Immm", "property": "Bader charges", "method": {"name": "r²SCAN, with Bader's analysis of the density", "program": "our DFT code", "known_error": "In our tests on over 100 crystals, our DFT code's and VASP's mean charges of an element differed by 0.01 e in the median, and by about 0.3 e at most, in perchlorates, where our DFT code's match a calculation with all the electrons."}, "notes": ["Sites are numbered by element in the order of the structure's list, and are given only where an element's atoms differ by 0.05 e or more.", "A Bader charge is not an oxidation state: in a salt it's usually smaller, and in an alloy it also counts how the atoms share the space.", "Our own script averages the atoms' charges, and gives any maximum of the density on a bond between two like atoms of a non-metal or metalloid to those atoms.", "Electrons between the atoms, as in an electride, count as an atom's unless the density has a maximum there."], "values": {"mean_charges_e": {"Ca": 1.41, "La": 1.52, "Cu": -0.45, "Si": -0.66}, "charges_of_unlike_sites_e": {"Cu1": -0.32, "Cu2": -0.58, "Si1": -0.76, "Si2": -0.56}, "mean_basin_volumes_Å3": {"Ca": 13.9, "La": 21.5, "Cu": 16.7, "Si": 21.5}}, "structure": {"cell": {"a": 4.144, "b": 4.237, "c": 23.854}, "sites": [["Ca", "2a", 0, 0, 0], ["La", "4j", 0.5, 0, 0.1512], ["Cu", "4i", 0, 0, 0.2497], ["Cu", "4j", 0.5, 0, 0.4038], ["Si", "4i", 0, 0, 0.4504], ["Si", "4j", 0.5, 0, 0.3027]], "relaxed_in": "r²SCAN", "starting_structure": "a calculated one from the Open Quantum Materials Database"}, "ground_state": {"method": "r²SCAN", "program": "our DFT code", "energy_above_hull_meV_per_atom": 11, "magnetic_order": "none"}, "run_times": {"this_property": ["Our DFT code, r²SCAN single point with Bader charges (11 atoms, 480 k-points): 11 s on 16 vCPUs (AMD EPYC)."]}}